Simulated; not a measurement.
{"material": "amorphous Si₇₀Al₂₂Zr₈ oxynitride with 44% N", "nominal_atomic_percent": {"Al": 8.63, "N": 26.74, "O": 34.03, "Si": 27.46, "Zr": 3.14}, "how_its_cells_were_made": "The learned potential PET-MAD-S 1.6 cooled 6 melts of about 99 atoms (starting temperature 3800 to 4200 K) at 83 to 92 K/ps, with its pressure corrected to DFT's, to 45% of their starting temperature, and then to 300 K in a few ps. VASP, in r²SCAN+rVV10 without spin, then relaxed each glass's atoms and volume at 0 K. Springs kept the hot anions from pairing. So fast a quench leaves more disorder than a real glass has, and the composition may really crystallise or unmix.", "cell": "Number 5 of 6. One cell's values scatter about the glass's.", "atoms_in_the_cell": {"Al": 8, "N": 26, "O": 33, "Si": 27, "Zr": 3}, "structure": {"method": "A learned potential's quench, last relaxed in r²SCAN+rVV10 by our DFT code.", "cubic_cell_side_angstrom": 10.489, "positions_angstrom": {"Al": [[8.22, 0.08, 5.98], [8.64, 4.11, 3.59], [5.15, 8.91, 0.18], [0.07, 9.98, 10.39], [9.96, 1.91, 1.15], [4.57, 3.66, 5.5], [2.02, 2.45, 9.43], [7.86, 7.2, 0.8]], "N": [[4.02, 8.21, 2.54], [1.39, 5.94, 7.28], [1.09, 8.68, 6.33], [3.06, 0.26, 2.31], [3.72, 7.25, 0.17], [8.12, 5.43, 4.76], [7.98, 9.2, 7.21], [10.14, 7.44, 3.98], [9.79, 10.22, 4.94], [5.53, 7.87, 6.53], [2.74, 3.72, 5.97], [5.47, 3.02, 0.9], [4.19, 1.78, 5.44], [1.74, 9.29, 0.13], [9.18, 2.52, 4.56], [5.55, 5.05, 6.21], [9.14, 1.41, 7.13], [4.55, 10.31, 7.29], [4.12, 10.36, 10.04], [0.33, 1.27, 2.63], [7.19, 3.98, 2.45], [2.04, 0.92, 8.25], [4.4, 5.39, 1.7], [8.04, 1.54, 1.06], [2.09, 1.71, 0.6], [6.49, 9.38, 1.39]], "O": [[7.71, 7.35, 2.64], [10.14, 1.25, 9.98], [8.29, 7.9, 9.75], [4.87, 4.76, 9.46], [3.89, 2.34, 9.0], [1.83, 6.48, 2.35], [3.06, 8.06, 8.16], [7.73, 10.43, 9.57], [2.42, 2.66, 3.46], [1.35, 5.53, 4.71], [10.08, 9.5, 8.74], [6.29, 6.62, 0.35], [3.3, 6.94, 5.79], [9.26, 9.68, 1.06], [9.08, 6.0, 0.86], [7.72, 6.44, 7.12], [6.34, 2.38, 8.91], [5.63, 8.42, 9.07], [9.9, 4.98, 9.07], [6.57, 0.27, 5.33], [7.63, 8.07, 4.94], [1.81, 4.13, 9.24], [7.93, 3.73, 6.82], [7.96, 3.76, 10.26], [4.39, 9.72, 4.51], [1.71, 9.12, 3.87], [10.23, 3.58, 0.84], [10.05, 4.97, 3.0], [4.86, 3.8, 3.8], [1.22, 1.37, 5.31], [1.23, 6.79, 9.71], [5.4, 6.75, 4.14], [0.09, 3.79, 6.5]], "Si": [[2.11, 7.4, 6.8], [0.36, 8.81, 4.74], [8.47, 9.11, 8.79], [7.29, 5.13, 6.21], [7.78, 10.34, 0.84], [3.73, 0.68, 8.56], [3.38, 6.76, 1.93], [2.6, 2.31, 5.07], [5.41, 4.13, 2.37], [2.81, 0.11, 0.61], [7.24, 7.87, 6.57], [4.9, 5.91, 0.13], [1.98, 1.62, 2.31], [5.14, 3.15, 9.72], [7.17, 2.99, 1.12], [10.3, 1.25, 4.22], [2.37, 7.91, 9.86], [4.97, 0.35, 5.66], [0.62, 6.08, 3.41], [4.88, 6.54, 5.65], [4.76, 8.69, 7.78], [9.24, 2.91, 6.22], [3.19, 9.44, 3.34], [1.4, 4.7, 6.09], [8.49, 6.92, 4.05], [9.35, 4.68, 0.08], [0.96, 5.42, 8.84]], "Zr": [[0.57, 0.1, 7.16], [8.26, 1.94, 9.04], [6.0, 8.48, 3.34]]}}, "density": {"method": "The volume that VASP's r²SCAN+rVV10 gave after the learned potential's quench.", "known_error": "It was 4% from the measured density (root mean square) in 45 oxide glasses and dense films.", "g_per_cm3": 3.08}, "thermal_conductivity": {"method": "Calculated by the harmonic theory of Allen and Feldman, in r²SCAN+rVV10 without spin, by our plane-wave PAW DFT code. That relaxed the cell's atoms again at its volume, to 0.003 eV/Å, and found its force constants by perturbation theory, at 500 eV and Γ. They were interpolated to 4×4×4 wavevectors, with the long-ranged forces of the Born charges. A mode's diffusivity sums its couplings to the others by the heat flux, and we gave that sum's delta function a Gaussian's standard deviation of 1.6 meV, which is four spacings of the lower half of the modes. The modes have Bose–Einstein statistics, and the structure is frozen at every temperature. Anharmonicity, the long free paths of sound waves, any electrons' heat and a film's interfaces are left out.", "known_error": "It usually reads low, and it failed its check on films. For about 55 bulk oxide glasses at room temperature, it gave a median 0.8 of the measured value, and 0.65 to 1.1 for eight in ten. About a quarter of those were measured as diffusivities, which we multiplied by our own heat capacities. For 19 oxide and nitride films the median was 0.8 too, but that range was 0.5 to 1.6, and it predicted the changes between one laboratory's films no better than assuming none. In–Zn and In–Ga–Zn oxides read 0.45 to 0.75, and no oxide of Hf or Zr could be checked. Other temperatures are nearly unchecked, and the cold values can be much lower still, as Si₃N₄'s was at 100 K.", "at_300_k_w_per_m_k": 1.11, "along_x_y_and_z_at_300_k_w_per_m_k": [1.16, 1.17, 0.999], "by_temperature_w_per_m_k": {"100 K": 0.451, "150 K": 0.693, "200 K": 0.873, "250 K": 1.01, "300 K": 1.11, "400 K": 1.24, "500 K": 1.33, "600 K": 1.38}}, "dielectric_response": {"method": "Perturbation theory in r²SCAN+rVV10 by our DFT code, on a shifted 2×2×2 mesh, with the ions' part from the harmonic modes at Γ. One soft mode can dominate that part in a cell.", "known_error": "These weren't themselves checked against measurements. In 356 oxide cells both constants were a median 2% above those of a method in VASP, whose static constant erred by about 25% against measured oxides. That one was 1.6 to 1.8 times too high for five of nine films with much La or Zr, and only 0.4 to 0.6 of the four highest measured constants, those of Nb₂O₅, SrTa₂O₆, LaLuO₃ and a bismuth borate.", "electronic_dielectric_constant": 3.36, "static_dielectric_constant": 8.4, "mean_born_charges_e": {"Al": 2.84, "N": -2.3, "O": -1.95, "Si": 3.25, "Zr": 4.53}}, "run_times": ["r²SCAN+rVV10 relaxation, perturbation theory with a field and Allen–Feldman sums in our DFT code (97 atoms): 429 s on 16 vCPUs (AMD EPYC)."]}